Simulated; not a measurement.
{"formula": "Cs2AgIrCl6", "space_group": "Fm-3m", "property": "band gap", "method": {"name": "HSE06, without phonons or spin–orbit coupling, but for the values that name the coupling", "program": "dft", "known_error": "We have no test on such crystals, and in our tests on nine compounds of Pd, Pt or Ir without moments, none an oxide, fluoride or chloride, HSE06 missed the measured gap by 0.3 eV on average, either way."}, "notes": ["In our tests on eight semiconductors of Ru or Ir, HSE06's gaps were 0.3 eV wider than measured on average, and r²SCAN's were the nearer in six.", "The change that spin–orbit coupling makes to the gap is from HSE06 made self-consistent with it."], "values": {"band_gap_eV": 2.18, "gap_type": "direct", "valence_top_at": "X", "conduction_bottom_at": "X", "least_direct_gap_eV": 2.18, "band_gap_with_spin_orbit_eV": 2.02, "least_direct_gap_with_spin_orbit_eV": 2.02}, "structure": {"cell": {"a": 10.118}, "sites": [["Cs", "8c", 0.25, 0.25, 0.25], ["Ag", "4a", 0, 0, 0], ["Ir", "4b", 0.5, 0.5, 0.5], ["Cl", "24e", 0.2655, 0, 0]], "relaxed_in": "r²SCAN+rVV10", "starting_structure": "a calculated one from the Open Quantum Materials Database"}, "ground_state": {"method": "r²SCAN+rVV10", "program": "dft", "energy_above_hull_meV_per_atom": 0, "band_gap_eV": 1.05, "band_gap_with_spin_orbit_eV": 0.88, "magnetic_order": "none"}, "run_times": {"this_property": ["HSE06 single point, 2 runs (10 atoms): 11 s (16 k-points) and 14 s (4×4×4 k-mesh) on 16 vCPUs (Intel Xeon).", "HSE06+SOC single point (10 atoms, 16 k-points): 65 s on 16 vCPUs (Intel Xeon).", "Together these used 24 vCPU-minutes."]}}